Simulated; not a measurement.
{"formula": "CuNiGaF6", "space_group": "P-31c", "property": "effective masses", "method": {"name": "r²SCAN+U without spin–orbit coupling or phonons, as the bare bands' conductivity masses, averaged over each edge's carriers at 300 K", "program": "The DFT code and BoltzTraP2 26.3.1"}, "notes": ["A carrier's mass is the harmonic mean over directions.", "The distance to the next band is the least at one k-point, among the states within 0.1 eV of the edge.", "The moments are held in their order, which a real crystal may have lost at 300 K. Another order, even of nearly the same energy, can halve or double a heavy mass.", "These masses can depend strongly on the U, and with the same U two codes differed by a quarter in one of our tests. Real carriers in such a crystal may hop as small polarons, which are left out.", "Coordinates of k are in the reciprocal axes of the conventional cell.", "The remaining notes are on the crystal's structure and ground state.", "In our tests on five chlorides and bromides, the gap in r²SCAN with a U was up to 1.5 eV too narrow. We have tested no fluoride, whose gap may be several eV too narrow.", "r²SCAN+U can choose the wrong magnetic order, or give one to a crystal that really has none."], "caution": "Some of these results are doubtful; see the notes after them.", "values": {"electron_mass_mₑ": 0.5, "electron_masses_by_direction_mₑ": {"in the ab plane": 0.49, "along c": 0.53}, "electron_density_of_states_mass_mₑ": 0.5, "effective_density_of_conduction_states_at_300_K_per_cm3": 8.8e+18, "conduction_bottom_at": "Γ", "distance_to_the_next_conduction_band_of_its_spin_eV": 0.75, "hole_mass_mₑ": 20, "hole_masses_by_direction_mₑ": {"in the ab plane": 25, "along c": 14}, "hole_density_of_states_mass_mₑ": 34, "effective_density_of_valence_states_at_300_K_per_cm3": 4.9e+21, "valence_top_at": "near k = (0.33, 0.33, 0.31)", "distance_to_the_next_valence_band_of_its_spin_eV": 0.0}, "structure": {"cell": {"a": 5.154, "c": 9.231}, "sites": [["Cu", "2b", 0, 0, 0], ["Ni", "2c", "1/3", "2/3", 0.25], ["Ga", "2d", "2/3", "1/3", 0.25], ["F", "12i", 0.0162, 0.366, 0.6372]], "relaxed_in": "r²SCAN+U (U = 2.4 eV on Ni)", "starting_structure": "a calculated one from the Alexandria database"}, "ground_state": {"method": "r²SCAN+U", "program": "dft", "energy_above_hull_meV_per_atom": 117, "magnetic_order": "antiferromagnetic", "kind_of_order_is_decided_in_this_method": false}, "notes_on_the_results": {"notes": ["The valence band comes within 0.02 eV of its top at Γ too.", "The gap of these bands, 0.39 eV, is well under HSE06's, 2.32, but HSE06 can overstate the gaps of such compounds, so either may be the nearer.", "The real crystal may be a metal, without these band edges.", "The remaining notes are on the crystal's structure and ground state.", "The magnetic order is undecided, since the lowest states are too close to rank with confidence.", "The gap depends on the order: in r²SCAN+U and on the same k-points, another state, with a net moment of 2.0 μB per formula unit, has a gap that is 0.06 eV narrower."], "on_the_method": {"known_error": "We have no test on magnets or on bands as narrow as its holes', whose masses depend strongly on the functional and the U, and whose real carriers often hop as small polarons."}}, "run_times": {"this_property": ["r²SCAN+U single point with band energies, 6 runs (18 atoms, 196 k-points, spin-polarised): from 16 s (bands at 1 k-point) to 93 s (bands at 320 k-points) on 16 vCPUs (AMD EPYC), summing to 4.3 min.", "BoltzTraP2, band interpolation and Boltzmann transport (18 atoms, 22 bands, 162 irreducible k-points): 10 s on 4 vCPUs (AMD EPYC).", "Together these used 69 vCPU-minutes."]}}